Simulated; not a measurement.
{"film": "hydrogenated amorphous silicon carbonitride (SiCN:H) with 39% H", "gas": "O₂", "method": "Plane-wave PAW DFT in VASP 6.6.1, at Γ, in fixed periodic cells with one neutral molecule or atom of the gas. The learned potential PET-MAD-S 1.6, with D3, proposed the sites and paths, and chose the optimiser's steps. It knows no spin, so it was shown N₂ in place of O₂. The search can therefore miss places where O₂ takes an electron from the film or reacts with it. Any structure here was then relaxed on r²SCAN+rVV10's own forces, with a cutoff of 400 eV and VASP's standard PAW datasets for most non-metals. Those settings also gave the vibrations, and leave multiple bonds such as N₂'s about 1% too long. Energies are single points at those structures, with more accurate datasets and a cutoff of 600 eV, in r²SCAN+rVV10, rev-vdW-DF2, PBE0-D3(BJ) and r²SCAN. The last lacks long-range dispersion, and any of them may prefer another site or path than the first's. O₂ is held in its triplet. Energies have no zero-point or thermal term, unless they say so.", "cells": "The film is modelled by 5 periodic cells, with no surface, which were chosen from 12 for a low energy and a wide gap. Each was built from chosen groups, with no dangling bond, by Wooten, Winer and Weaire's bond switching on our own rough springs, at a chosen 1.9 g/cm³, so its chemistry is assumed, and a deposited film has more defects. The learned potential PET-MAD-S 1.6 then relaxed each, with or without a brief anneal, and kept whichever of 50 or more local disturbances lowered it, and r²SCAN+rVV10 relaxed it to zero stress. This case tried 5 of them, with their atoms relaxed again in VASP.", "check_against_measurements": "This case has no verdict of its own. r²SCAN+rVV10's medians, with zero-point energy, were compared with measurements by marks that were set beforehand. Plain, melt-quenched amorphous SiO₂ passes, against silica glass. For He, Ne, H₂, O₂, Ar and N₂ the barriers to diffusion are off by 0.11 eV (14%) on average, and the permeabilities, at 200 to 1,000 °C, by a factor of 5. With Kr too, the permeabilities' activation energies are off by 0.16 eV (19%). Ar's barriers are too high, and O₂'s and N₂'s too low. SiO₂ of ordinary density that was built by bond switching is too open: its permeabilities are about 30 times too high, and their activation energies just miss their mark of 25%. A looser set of four barriers to diffusion, whose real films may differ from these cells, is off by 44%, and misses its mark of 35%. He's in amorphous ZrSiO₄ is within 1%, and water's is too low by under 10% in SiO₂ and by about a quarter in porous SiCOH, but H₂'s in hydrogenated carbon is six times too high. Against membranes that probably have pores or defects, with no mark, the activation energies of He and H₂ in SiC:H are six to eight times too high, and in the most methylated SiCOH, He's is about 20% too high and CO₂'s a third of the measured one. So a deposited film may pass a gas far more easily than these cells do.", "known_errors": "These are of the barrier to permeation in r²SCAN+rVV10, with percentages of the values' mean size. A case's cells scatter by 0.42 eV (37%) on average, as a standard deviation, so a median of five is itself rough. In cells of 22 films, nearly all of light elements, eight k-points or single points in a second code (our DFT code) each moved it by under 0.01 eV (under 1%) on average. Relaxing at the final settings moved it by 0.02 eV (1%), mostly through one cell that fell by a fifth. In the learned potential, eight copies of the cell with one molecule lowered it by 0.04 eV (3%) on average, and by up to 0.12 eV, in the 20 that converged. A harder search from another seed gave the same value, to 0.03 eV, in 24 of 28 cells, a lower one in two, a higher one in one, and no path in one. ", "film_alone": {"atoms_in_a_cell": {"Si": 36, "N": 22, "C": 28, "H": 54}, "density_g_per_cm3": 1.9, "median_gap_at_Γ_eV": {"r²SCAN+rVV10": 3.89, "rev-vdW-DF2": 3.31, "PBE0-D3(BJ)": 5.46, "r²SCAN": 3.99}}, "definitions": "A cell's path is the lowest that was found on which the gas can go on without end, in any one direction, through the periodic film. A window is a narrow place between two voids, and a top is a maximum of the energy along a path. The barrier to permeation is the highest top's energy minus the free gas's, and is negative where the whole path lies below that. The barrier to diffusion is that top's energy minus the cell's lowest site's, for a gas that has come to equilibrium among the sites. The gas has to stay whole, with no new covalent bond, though it may bind to a metal's ion, and H₂O, NH₃, HF and H₂ to any cation. Nothing here includes pinholes, cracks, grain boundaries, pores wider than a cell or transport after a reaction, any of which can carry far more in a real film. The potential searched the windows, dropping any hop in which the gas reacts, and it alone shows that a path joins up. DFT converged those of its tops that could be the highest, and their rivals, and then relaxed to both sides of the highest. A ring is a loop of the film's bonds at that top. The gas is followed in straight lines from the top to the minima on both sides, and may cross the smallest ring well before or after the top, which counts only if that ring is still whole. A larger ring is also named if one was found around the gas at the top. A top's lowest vibration is taken for the one along the path, and is left out. The gas's vibrations are harmonic, with the film held. One whose force constant is negative or under 0.05 eV/Å² is listed as soft, and is raised to that wherever it's used. The film's strain energy is that of its atoms as they stand, with the gas taken away, minus the relaxed film's. Two of the film's atoms count as bonded up to 0.33 Å beyond their covalent radii's sum, but not a metal to a metal, Si or Ge, nor two cations that only share an edge. A bond is listed as broken or made only if their distance also changes by more than 0.5 Å.", "cells_with_a_value": 5, "median_barrier_to_permeation_eV": {"r²SCAN+rVV10": 0.22, "rev-vdW-DF2": 0.3, "PBE0-D3(BJ)": 0.32, "r²SCAN": 0.44}, "methods_with_dispersion_agree_on_that": {"on_the_sign": true, "spread_eV": 0.1, "as_a_percent_of_r²SCAN+rVV10's": 45}, "median_barrier_to_diffusion_eV": {"r²SCAN+rVV10": 0.43, "rev-vdW-DF2": 0.48, "PBE0-D3(BJ)": 0.44, "r²SCAN": 0.44}, "r²SCAN+rVV10's_medians_with_the_gas's_zero-point_energy_eV": {"permeation": 0.25, "diffusion": 0.44}, "rough_permeability": {"about": "By transition-state theory at each cell's highest top alone: (kT/h) × (q_top/q_gas) × exp(−E/kT) × L²/(3V) ÷ RT. E is the barrier to permeation with no zero-point energy, L the path's repeat and V the cell's volume. q_top is the partition function of the gas's vibrations there, less the lowest, and q_gas the free ideal gas's in a unit volume, both from the bottoms of their wells. Every method takes r²SCAN+rVV10's vibrations. For a dilute gas, the flux through a film is this times the difference in pressure, divided by the thickness. It leaves out other paths and tops, tunnelling, the film's own motion and any change in the film on heating. It's therefore uncertain by a power of ten at best, and by many where the barrier is high, the film is cold or the cells differ.", "median_log10_of_mol_per_m_s_Pa": {"25 °C": {"r²SCAN+rVV10": -19.4, "rev-vdW-DF2": -20.8, "PBE0-D3(BJ)": -21.1, "r²SCAN": -23.2}, "200 °C": {"r²SCAN+rVV10": -17.7, "rev-vdW-DF2": -18.6, "PBE0-D3(BJ)": -18.8, "r²SCAN": -20.1}, "400 °C": {"r²SCAN+rVV10": -16.8, "rev-vdW-DF2": -17.4, "PBE0-D3(BJ)": -17.6, "r²SCAN": -18.5}}, "r²SCAN+rVV10's_in_each_cell": {"25 °C": [-15.4, -20.0, -19.4, -19.1, -34.1], "200 °C": [-15.0, -18.1, -17.7, -17.5, -27.2], "400 °C": [-14.7, -17.1, -16.8, -16.6, -23.6]}}, "by_cell": {"cell 1": {"search": "The potential tried 71 windows and relaxed 13 hops among 42 sites, in 13,965 force calls. The path repeats after 11.6 Å. DFT was run at 1 of its 4 tops, and at 0 of rival paths.", "highest_top": {"energy_above_the_free_gas_eV": {"r²SCAN+rVV10": 0.02, "rev-vdW-DF2": 0.06, "PBE0-D3(BJ)": 0.1, "r²SCAN": 0.21}, "r²SCAN+rVV10": {"zero-point_energy_above_the_free_gas's_eV": 0.03, "gas's_wavenumbers_per_cm": [70, 80, 140, 160, 1620], "gas's_bonds_Å": [1.225], "nearest_contacts_Å": "O···H 2.30, O···H 2.42, O···H 2.45, O···H 2.58, O···H 2.63, O···H 2.85", "gas's_Bader_charge": -0.04, "gas's_share_of_its_free_spin": 0.98, "from_its_centre_to_the_untouched_film's_nearest_atom_Å": 1.9, "film's_largest_move_Å": "H 0.86", "film's_strain_energy_eV": 0.12, "film's_bonds_changed": "none", "gas's_atoms_from_its_centre_Å": "O -0.25 0.04 0.56; O 0.25 -0.04 -0.56", "film's_atoms_within_4_Å_of_that_centre": "H 1.84 -1.45 0.64; H -2.00 1.52 0.44; H -1.77 -0.24 -1.88; H 0.55 -2.19 1.61; H 2.28 1.61 -0.30; H 1.06 2.68 0.41; H 2.05 1.64 1.45; C 1.56 -2.34 1.20; C 2.06 2.27 0.55; H -0.48 2.00 -2.42; H -1.92 -2.57 -0.57; C -2.68 1.83 -0.37; Si -3.09 0.33 -1.49; H 0.05 -3.35 -1.29; H 3.38 -1.33 -0.89; H -3.18 -1.09 1.91; H 2.24 -2.43 2.05"}}, "barrier_to_diffusion_eV": {"r²SCAN+rVV10": 0.27, "rev-vdW-DF2": 0.32, "PBE0-D3(BJ)": 0.31, "r²SCAN": 0.3}, "the_step_across_that_top_in_r²SCAN+rVV10": {"gas's_move_Å": 6.1, "film's_largest_move_Å": 0.1, "smallest_ring_found_that_the_gas_passes_through": "Si₁₂C₆N₆", "top_above_the_minima_on_its_two_sides,_at_the_relaxations'_settings_eV": [0.24, 0.28]}}, "cell 2": {"search": "The potential tried 71 windows and relaxed 23 hops among 39 sites, in 21,274 force calls. The path repeats after 11.3 Å. DFT was run at 1 of its 4 tops, and at 0 of rival paths.", "highest_top": {"energy_above_the_free_gas_eV": {"r²SCAN+rVV10": 0.24, "rev-vdW-DF2": 0.35, "PBE0-D3(BJ)": 0.34, "r²SCAN": 0.45}, "r²SCAN+rVV10": {"it_is": "a converged saddle", "zero-point_energy_above_the_free_gas's_eV": 0.04, "gas's_wavenumbers_per_cm": [120, 140, 190, 200, 1620], "gas's_bonds_Å": [1.225], "nearest_contacts_Å": "O···H 2.18, O···H 2.25, O···H 2.42, O···H 2.43, O···H 2.44, O···H 2.51", "gas's_Bader_charge": -0.04, "gas's_share_of_its_free_spin": 0.98, "from_its_centre_to_the_untouched_film's_nearest_atom_Å": 1.84, "film's_largest_move_Å": "H 0.81", "film's_strain_energy_eV": 0.19, "film's_bonds_changed": "none", "gas's_atoms_from_its_centre_Å": "O -0.54 0.27 0.07; O 0.54 -0.27 -0.07", "film's_atoms_within_4_Å_of_that_centre": "H 0.39 -1.25 1.88; H 0.77 1.93 -1.10; H -1.73 -1.60 0.44; H 0.42 0.67 -2.31; H -0.50 -2.54 -0.37; H 0.05 1.94 1.75; H 1.36 0.86 2.20; C 0.51 1.75 -2.14; C -1.59 -2.44 -0.26; C 1.11 1.91 2.04; H 1.69 2.27 1.19; C -0.01 -1.68 2.79; H -1.35 -1.24 -2.72; H -1.07 -1.40 2.87; H -2.21 1.85 -1.89; Si -2.36 -1.92 -1.85; H 1.90 -3.14 0.29; H 1.32 2.09 -2.78; H -3.39 -0.91 -1.49; H 2.74 -1.11 2.42; Si -1.12 2.47 -2.70; H 0.51 -1.21 3.64; H 0.30 3.91 0.24"}}, "barrier_to_diffusion_eV": {"r²SCAN+rVV10": 0.52, "rev-vdW-DF2": 0.61, "PBE0-D3(BJ)": 0.54, "r²SCAN": 0.53}, "the_step_across_that_top_in_r²SCAN+rVV10": {"gas's_move_Å": 5.7, "film's_largest_move_Å": 0.1, "smallest_ring_found_that_the_gas_passes_through": "Si₁₃C₁₀N₃", "top_above_the_minima_on_its_two_sides,_at_the_relaxations'_settings_eV": [0.52, 0.46]}}, "cell 3": {"search": "The potential tried 71 windows and relaxed 11 hops among 16 sites, in 16,112 force calls. The path repeats after 11.1 Å. DFT was run at 1 of its 3 tops, and at 0 of rival paths.", "highest_top": {"energy_above_the_free_gas_eV": {"r²SCAN+rVV10": 0.22, "rev-vdW-DF2": 0.3, "PBE0-D3(BJ)": 0.29, "r²SCAN": 0.44}, "r²SCAN+rVV10": {"zero-point_energy_above_the_free_gas's_eV": 0.04, "gas's_wavenumbers_per_cm": [120, 130, 190, 200, 1590], "gas's_bonds_Å": [1.227], "nearest_contacts_Å": "O···H 2.09, O···H 2.18, O···H 2.24, O···H 2.43, O···H 2.61, O···C 2.88", "gas's_Bader_charge": -0.07, "gas's_share_of_its_free_spin": 0.97, "from_its_centre_to_the_untouched_film's_nearest_atom_Å": 2.02, "film's_largest_move_Å": "H 0.59", "film's_strain_energy_eV": 0.13, "film's_bonds_changed": "none", "gas's_atoms_from_its_centre_Å": "O 0.11 0.41 0.44; O -0.11 -0.41 -0.44", "film's_atoms_within_4_Å_of_that_centre": "H -1.89 0.55 1.01; H -0.46 1.24 -1.82; H 2.07 -0.38 1.17; H 2.49 -0.65 -0.51; H -0.73 -2.47 0.70; C 2.58 -1.08 0.49; H 0.00 -1.87 2.20; C 0.06 -2.65 1.44; C -2.74 0.26 1.64; Si 1.75 -2.76 0.64; H -2.77 -0.84 1.71; Si -1.49 2.28 -2.00; N -1.55 3.17 -0.41; H -2.32 -2.38 -1.29; N 1.40 3.28 0.52; H -3.11 0.62 -1.73; H -1.51 -0.39 -3.31; H 2.33 1.78 -2.23; H 0.10 2.02 3.11; H -0.87 -3.07 -2.06; H 0.41 3.43 -1.72; Si 0.03 3.88 -0.38; H 1.73 -3.12 -1.75"}}, "barrier_to_diffusion_eV": {"r²SCAN+rVV10": 0.42, "rev-vdW-DF2": 0.45, "PBE0-D3(BJ)": 0.39, "r²SCAN": 0.42}, "the_step_across_that_top_in_r²SCAN+rVV10": {"gas's_move_Å": 8.6, "film's_largest_move_Å": 0.3, "smallest_ring_found_that_the_gas_passes_through": "Si₁₂C₁₀N₂", "top_above_the_minima_on_its_two_sides,_at_the_relaxations'_settings_eV": [0.42, 0.38]}}, "cell 4": {"search": "The potential tried 73 windows and relaxed 46 hops among 38 sites, in 29,945 force calls. The path repeats after 11.6 Å. DFT was run at 1 of its 7 tops, and at 1 of rival paths.", "highest_top": {"energy_above_the_free_gas_eV": {"r²SCAN+rVV10": 0.2, "rev-vdW-DF2": 0.3, "PBE0-D3(BJ)": 0.32, "r²SCAN": 0.42}, "r²SCAN+rVV10": {"it_is": "a converged saddle", "zero-point_energy_above_the_free_gas's_eV": 0.03, "gas's_wavenumbers_per_cm": [100, 150, 170, 200, 1570], "gas's_bonds_Å": [1.229], "nearest_contacts_Å": "O···H 2.20, O···H 2.25, O···H 2.29, O···H 2.33, O···H 2.35, O···H 2.40", "gas's_Bader_charge": -0.07, "gas's_share_of_its_free_spin": 0.97, "from_its_centre_to_the_untouched_film's_nearest_atom_Å": 2.04, "film's_largest_move_Å": "H 0.46", "film's_strain_energy_eV": 0.1, "film's_bonds_changed": "none", "gas's_atoms_from_its_centre_Å": "O 0.07 -0.44 -0.42; O -0.07 0.44 0.42", "film's_atoms_within_4_Å_of_that_centre": "H -1.91 0.40 -0.92; H 2.16 0.15 0.17; H -0.68 -1.01 2.07; H -2.02 -1.51 -0.23; H 1.57 0.08 2.04; H 1.22 2.19 -1.04; H 0.52 -2.73 -0.97; C -2.29 1.35 -1.27; N -1.41 -0.68 2.70; C 0.61 2.52 -1.89; H 0.70 1.76 -2.68; C -2.98 -1.39 0.28; Si -1.15 2.81 -1.37; Si -2.87 -0.33 1.86; N -2.77 1.39 1.51; Si 3.53 -0.31 0.03; C 2.01 -0.04 3.03; N 1.52 -2.73 2.06; H 0.56 -3.09 2.04; H -0.48 3.66 0.76; C 1.03 -3.64 -0.66; H 3.14 0.81 -2.16; Si -3.51 1.86 0.01; H 1.40 0.58 3.68; N -1.19 3.81 0.05"}}, "barrier_to_diffusion_eV": {"r²SCAN+rVV10": 0.43, "rev-vdW-DF2": 0.48, "PBE0-D3(BJ)": 0.44, "r²SCAN": 0.44}, "the_step_across_that_top_in_r²SCAN+rVV10": {"gas's_move_Å": 4.8, "film's_largest_move_Å": 0.5, "smallest_ring_found_that_the_gas_passes_through": "Si₁₃C₇N₆", "top_above_the_minima_on_its_two_sides,_at_the_relaxations'_settings_eV": [0.37, 0.37]}}, "cell 5": {"search": "The potential tried 71 windows and relaxed 16 hops among 33 sites, in 18,892 force calls. The path repeats after 11.5 Å. DFT was run at 1 of its 4 tops, and at 0 of rival paths.", "highest_top": {"energy_above_the_free_gas_eV": {"r²SCAN+rVV10": 1.05, "rev-vdW-DF2": 1.14, "PBE0-D3(BJ)": 1.15, "r²SCAN": 1.28}, "r²SCAN+rVV10": {"it_is": "a converged saddle", "zero-point_energy_above_the_free_gas's_eV": 0.05, "gas's_wavenumbers_per_cm": [160, 190, 250, 270, 1580], "gas's_bonds_Å": [1.227], "nearest_contacts_Å": "O···H 2.00, O···H 2.12, O···H 2.12, O···H 2.18, O···H 2.34, O···H 2.35", "gas's_Bader_charge": -0.08, "gas's_share_of_its_free_spin": 0.96, "from_its_centre_to_the_untouched_film's_nearest_atom_Å": 1.47, "film's_largest_move_Å": "H 1.03", "film's_strain_energy_eV": 0.55, "film's_bonds_changed": "none", "gas's_atoms_from_its_centre_Å": "O -0.61 0.00 -0.10; O 0.61 0.00 0.10", "film's_atoms_within_4_Å_of_that_centre": "H 0.88 -0.45 -1.84; H -0.06 -1.66 1.34; H -0.89 1.04 1.73; H 0.55 1.85 1.13; H -0.54 0.43 -2.40; C -0.36 1.99 1.72; C 0.46 0.09 -2.67; H -2.10 -1.48 -1.12; C 0.26 -2.65 1.01; H -0.37 2.53 -1.54; N -1.52 -2.16 -1.60; H 1.09 0.97 -2.85; Si -0.45 -3.21 -0.67; Si -1.34 3.24 0.75; C -1.01 3.28 -1.07; H -2.53 0.82 2.46; H 2.64 -1.57 1.92; H 2.89 -2.16 -0.77; H -0.22 -3.31 1.74; Si 2.10 -2.84 1.38; H 1.11 -1.02 3.51; H -3.38 1.80 0.59; H -3.51 0.76 -1.68; H -2.40 1.29 -2.93"}}, "barrier_to_diffusion_eV": {"r²SCAN+rVV10": 1.34, "rev-vdW-DF2": 1.43, "PBE0-D3(BJ)": 1.38, "r²SCAN": 1.38}, "the_step_across_that_top_in_r²SCAN+rVV10": {"gas's_move_Å": 7.2, "film's_largest_move_Å": 0.1, "smallest_ring_found_that_the_gas_passes_through": "Si₁₂C₅N₇", "top_above_the_minima_on_its_two_sides,_at_the_relaxations'_settings_eV": [1.26, 1.35]}}}, "run_times": ["r²SCAN+rVV10 relaxation and vibrations of the free gas, in VASP (2 atoms): 442 s on 16 vCPUs (AMD EPYC).", "single points in r²SCAN+rVV10, then rev-vdW-DF2, then r²SCAN, then PBE0-D3(BJ), in VASP, 16 runs (2 to 142 atoms): 340 to 2,712 s each on 16 vCPUs (AMD EPYC, Intel Xeon).", "r²SCAN+rVV10 relaxation of the film alone, in VASP, 8 runs (140 atoms): 214 to 373 s each on 16 vCPUs (AMD EPYC, Intel Xeon).", "the search for sites and paths with the learned potential PET-MAD-S 1.6, 5 runs (142 atoms): 2,575 to 7,675 s each on 16 vCPUs (AMD EPYC, Intel Xeon).", "r²SCAN+rVV10 relaxation of the gas at a site, in VASP, 20 runs (142 atoms): 321 to 1,446 s each on 16 vCPUs (AMD EPYC, Intel Xeon).", "r²SCAN+rVV10 search for the saddle at a top, in VASP, 6 runs (142 atoms): 725 to 992 s each on 16 vCPUs (AMD EPYC, Intel Xeon).", "r²SCAN+rVV10 relaxations from both sides of the highest top, in VASP, 5 runs (142 atoms): 2,234 to 4,091 s each on 16 vCPUs (AMD EPYC).", "single points in r²SCAN+rVV10, in VASP, 10 runs (140 atoms): 180 to 278 s each on 16 vCPUs (AMD EPYC, Intel Xeon).", "r²SCAN+rVV10 vibrations of the gas in the held film, in VASP, 10 runs (142 atoms): 912 to 1,543 s each on 16 vCPUs (AMD EPYC, Intel Xeon)."]}